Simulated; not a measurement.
{"formula": "LaZnSbO", "space_group": "P4/nmm", "property": "point defect", "of": {"defect": "N on O's site"}, "method": {"name": "DD-RSH-CAM supercell at one k-point, with the atoms held where r²SCAN left them after a search in PBEsol, and corrected for its size", "program": "VASP 6.6.1, with our DFT code for the band gap and the permittivities, and pydefect 0.10.1 for the correction", "known_error": "Four deep acceptors' levels were 0.4 to 1.2 eV deeper than measured."}, "notes": ["Charges from +1 to −1 were calculated, in a supercell of 48 atoms whose images lie 9.5 Å apart. There, at one mean-value k-point, away from Γ, VASP relaxed nine defect structures with PBEsol, and then, with r²SCAN, the best at each charge that the defect held. A relaxation stops, often at its first step in the second functional, once it is predicted to gain under 4 meV more in the first or 8 meV in the second, and that gain is counted. One that runs out of steps may have up to 50 meV left. The size correction (after Kumagai and Oba) uses a static permittivity of 24 to 26 by axis, from our DFT code's perturbation theory with r²SCAN. That functional gives this crystal a direct gap of only 0.20 eV, so the permittivity is a rough one, from a coarse k-mesh that avoids the points of high symmetry.", "Only the nearest neighbours are listed, so longer bonds may be left out.", "The remaining notes are on the crystal's structure and ground state.", "With spin–orbit coupling a gap in r²SCAN is usually too narrow, so it needn't be nearer the real one than the gap without."], "caution": "Some of these results are doubtful; see the notes after them.", "values": {"host_band_gap_eV": 0.79, "stable_charges": [0, -1], "transition_levels": [{"charges": "0/-1", "above_valence_band_eV": 0.01, "below_conduction_band_eV": 0.78, "kind": "shallow acceptor"}]}, "structure": {"origin_choice": 2, "cell": {"a": 4.228, "c": 9.602}, "sites": [["La", "2c", 0.25, 0.25, 0.3796], ["Zn", "2a", 0.75, 0.25, 0], ["Sb", "2c", 0.25, 0.25, 0.8226], ["O", "2b", 0.75, 0.25, 0.5]], "relaxed_in": "r²SCAN", "starting_structure": "a calculated one from the Materials Project"}, "ground_state": {"method": "r²SCAN", "program": "our DFT code", "energy_above_hull_meV_per_atom": 0, "magnetic_order": "none"}, "notes_on_the_results": {"notes": ["Those differ slightly, which adds to the error of any difference between the runs, and can by itself fail a check.", "VASP then ran DD-RSH-CAM on two of the defect's structures and on the perfect cell, with the atoms held. Those are the states that were stable in r²SCAN or might become so, and the hybrid hasn't tested any other charge. The valence-band top is the perfect cell's highest level, moved by r²SCAN's step from its k-point to the true top, and the gap of 0.8 eV is DD-RSH-CAM's by our DFT code. Spin–orbit coupling is left out, and may narrow that gap by up to a few tenths of an eV. DD-RSH-CAM's share of exact exchange falls from 100% at short range to 10% at long range, which is the inverse of the crystal's electronic permittivity, and is half way between at 0.4 Å.", "As the Fermi level rises through the gap, the defect's charge goes from 0 to −1. (0/−1) is shallow: no deeper state of its hole was found, and a hydrogen-like model with a calculated band mass of 0.55 free-electron masses binds it by roughly 0.012 eV. No positive state was found to be stable in the gap.", "Counting from the valence-band top, the study from r²SCAN's energies, in HSE06's gap of 0.6 eV, has (0/−1) shallow, about 0.012 eV from the valence-band top by a hydrogen-like model.", "At a charge of −1, it has 4 La at 2.34 to 2.37 Å, where O had 4 La at 2.41 Å.", "In DD-RSH-CAM some of the charge is in a band at a charge of 0, so that state is left out.", "These further numbers aren't settled. A state at a charge of 0 isn't counted, since some of the charge is in a band. If it is counted, then by DD-RSH-CAM's own states, at 0 and −1, (0/−1) lies 0.17 eV above the valence-band top. The energy of so spread a hole depends on the cell. At its one k-point, the perfect crystal's highest filled level lies 0.12 eV below the valence-band top, and the hole gains up to 0.18 eV by exchange with itself.", "A shallow level's depth isn't the hybrid's own, since the model takes its mass and permittivity from the study in r²SCAN. In our tests on nine oxides of Zn, Cd or main-group metals, DD-RSH-CAM's gap was always wider than the measured one, by 0.7 eV on average. So this gap may be too wide, and levels may lie nearer one edge or both than is given.", "The remaining notes are on the crystal's structure and ground state.", "In r²SCAN, a gap as narrow as this crystal's is often half the real one, or less."]}, "run_times": {"this_property": ["Our DFT code, r²SCAN DFPT permittivity and Born charges with their ground state (8 atoms, 256 k-points, further k-points of its own for the field's response): 2.2 min on 4 vCPUs (Intel Xeon 6975P-C).", "Our DFT code, RPA@r²SCAN dielectric matrix at one q-point with its ground state (8 atoms, 4 k-points, 716 empty bands, 150 eV screening cutoff): 15 s on 16 vCPUs (Intel Xeon).", "Our DFT code, DD-RSH-CAM single point (8 atoms, 147 k-points): 77 s on 16 vCPUs (Intel Xeon).", "Our DFT code, DD-RSH-CAM's screened stand-in single point with band energies, 5 runs (8 atoms, 147 k-points): from 96 s (bands at 6 k-points) to 3.9 min (bands at 9 k-points) on 16 vCPUs (Intel Xeon), summing to 14 min.", "Our DFT code, r²SCAN single point (8 atoms, 64 k-points): 8 s on 4 vCPUs (Intel Xeon).", "Our DFT code, HSE06 single point (8 atoms, 147 k-points): 2.0 min on 16 vCPUs (Intel Xeon).", "Our DFT code, HSE06 single point with band energies, 5 runs (8 atoms, 147 k-points): from 2.5 min (bands at 5 k-points) to 4.9 min (bands at 9 k-points) on 16 vCPUs (Intel Xeon), summing to 19 min.", "Our DFT code, r²SCAN single point with band energies (8 atoms, 147 k-points, bands at 4 k-points): 11 s on 4 vCPUs (Intel Xeon).", "Our DFT code, r²SCAN DFPT permittivity and Born charges with their ground state (8 atoms, 75 k-points): 5.6 min on 4 vCPUs (Intel Xeon).", "Our DFT code, r²SCAN DFPT Γ-point phonons with their ground state (8 atoms, 75 k-points): 6.2 min on 16 vCPUs (Intel Xeon).", "pydefect, finite-size charge corrections, 9 runs: 1 to 3 s each on 4 vCPUs (AMD EPYC), summing to 17 s.", "Its runs, timed or not, include those on the perfect crystal, and the semilocal search for the defect's structures."]}}